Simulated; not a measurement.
{"formula": "Cu2MgSnTe4", "space_group": "I-4", "property": "quasiparticle band gap", "method": {"name": "G₀W₀ from HSE06 with the DFT code's correction for the incomplete basis, without phonons or spin–orbit coupling, but for the values that name the coupling", "program": "The DFT code, with the basis correction from", "known_error": "In our tests on 40 compounds of Cu, G₀W₀ from HSE06 with the basis correction and the self-energy's diagonal alone missed 27 measured band gaps by 0.2 eV on average (by 5% in the median) and by 0.9 at worst, and was too wide in 20 and too narrow in 7. It lay from 0.15 eV above to 0.96 eV above the 13 measured optical gaps, which excitons can lower, and differed from them by 14% in the median. Spin–orbit coupling was included in 1 of those tests."}, "notes": ["For the gap with spin–orbit coupling, each band edge is moved as the coupling moves it in r²SCAN.", "Coordinates of k are in the reciprocal axes of the conventional cell.", "The remaining notes are on the crystal's structure and ground state.", "The ground state's two gaps alone don't show whether spin–orbit coupling has inverted the bands."], "values": {"band_gap_eV": 0.99, "gap_type": "indirect, but nearly direct", "valence_top_at": "Γ", "conduction_bottom_at": "zone-boundary point k = (0.5, 0.5, 0)", "least_direct_gap_eV": 1.04, "least_direct_gap_at": "Γ", "numerical_error_eV": 0.25, "quasiparticle_weight_at_valence_top": 0.75, "quasiparticle_weight_at_conduction_bottom": 0.77, "gap_between_the_same_states_in_HSE06_eV": 0.71, "gap_between_the_same_states_with_bare_exchange_eV": 5.8, "band_gap_with_spin_orbit_eV": 0.84, "least_direct_gap_with_spin_orbit_eV": 0.87}, "structure": {"cell": {"a": 6.178, "c": 12.358}, "sites": [["Cu", "2a", 0, 0, 0], ["Cu", "2c", 0, 0.5, 0.25], ["Mg", "2b", 0, 0, 0.5], ["Sn", "2d", 0, 0.5, 0.75], ["Te", "8g", 0.2196, 0.2509, 0.1233]], "relaxed_in": "r²SCAN+rVV10", "starting_structure": "a calculated one from the Open Quantum Materials Database"}, "ground_state": {"method": "r²SCAN+rVV10", "program": "dft", "energy_above_hull_meV_per_atom": 30, "band_gap_eV": 0.21, "band_gap_with_spin_orbit_eV": 0.06, "magnetic_order": "none"}, "notes_on_the_results": {"notes": ["On 64 k-points, with the screening and the empty bands cut off at 100 eV, G₀W₀'s gap is an unconverged 0.77 eV between the final edge states. Extrapolating the mesh, from 32 and 64 points, changes that by +0.05 eV. The DFT code's own correction for the incomplete basis, taken from two further runs on that finer mesh, one without it and one with it and with the program's own choice of bands and screening cutoff, changes it by +0.17 eV. The numerical error is about ±0.25 eV, mostly from the basis. The basis's share of that error isn't measured for this crystal, but is taken as 40% of the correction, and at least 0.25 eV.", "The compact d levels of Cu converge very slowly with the basis in GW, so where they form a band edge, the gap rests on the DFT code's correction for that basis, and may be off by a few tenths of an eV.", "With the coupling, r²SCAN's least direct gap is 0.13 eV. Its bands are taken not to be inverted, since the states on the gap's two sides don't exchange their weights on the elements.", "As is usual, this G₀W₀ takes only the self-energy's diagonal, and linearises the quasiparticle equation. The weights Z are from the runs without the basis correction.", "The DFT code gives the quasiparticle levels and their correction for the basis, and our own scripts extrapolate them in k-points and interpolate them onto a denser mesh of k-points."]}, "run_times": {"this_property": ["G₀W₀@HSE06 quasiparticle energies with their ground state (8 atoms, 32 k-points, 599 bands, 100 eV screening cutoff): 61 s on 16 vCPUs (AMD EPYC).", "G₀W₀@HSE06 quasiparticle energies with their ground state (8 atoms, 4×4×4 k-mesh, 599 bands, 100 eV screening cutoff): 49 s on 60 vCPUs (Intel Xeon).", "r²SCAN+rVV10 single point with band energies, 2 runs (8 atoms, 5×5×5 k-mesh): 12 s (bands at 1 k-point) and 16 s (bands at 9 k-points) on 4 vCPUs (AMD EPYC).", "G₀W₀@HSE06 quasiparticle energies without the basis correction, with their ground state (8 atoms, 4×4×4 k-mesh, 599 bands, 100 eV screening cutoff): 4.5 min on 4 vCPUs (Intel Xeon).", "G₀W₀@HSE06 quasiparticle energies with the basis correction, with their ground state (8 atoms, 4×4×4 k-mesh, 368 bands, 100 eV screening cutoff): 4.0 min on 4 vCPUs (Intel Xeon).", "r²SCAN single point, 2 runs (8 atoms): 8 s (36 k-points) and 13 s (144 k-points) on 4 vCPUs (AMD EPYC).", "r²SCAN single point with band energies, 3 runs (8 atoms, 5×5×5 k-mesh): from 11 s (bands at 3 k-points) to 29 s (bands at 80 k-points) on 4 vCPUs (AMD EPYC), summing to 53 s.", "r²SCAN+SOC single point with band energies, 2 runs (8 atoms, 75 k-points): 13 s (bands at 9 k-points) and 21 s (with a search for the band edges over many further k-points) on 16 vCPUs (AMD EPYC).", "r²SCAN single point with band energies, 2 runs (8 atoms): 11 s (75 k-points, bands at 9 k-points) and 12 s (5×5×5 k-mesh, bands at 1 k-point) on 4 vCPUs (AMD EPYC).", "Together these used 1.9 vCPU-hours."]}}